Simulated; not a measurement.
{"formula": "Sr3Te4O11", "space_group": "P-1", "property": "Pockels effect", "method": {"name": "the symmetry of the structure as r²SCAN relaxed it, within 0.03 Å", "program": "dft", "known_error": "It is exact for that structure, but the relaxation can lose a weak distortion, and can't find one that the starting structure's symmetry forbids."}, "notes": ["The values leave out spin–orbit coupling.", "The remaining notes are on the crystal's structure and ground state.", "A measured crystal that otherwise matches it is reported with a distortion to a lower symmetry, which the calculated one lacks.", "The gap in r²SCAN is typically 20 to 30% too narrow, by our tests."], "values": {"largest_r_pm_per_V": 0.0, "largest_n3r_pm_per_V": 0.0, "largest_n3r_over_the_permittivity_along_the_field_pm_per_V": 0.0}, "structure": {"cell": {"a": 7.538, "b": 9.309, "c": 9.587, "alpha": 97.95, "beta": 109.67, "gamma": 101.83}, "sites": [["Sr", "2i", 0.1367, 0.4201, 0.1778], ["Sr", "2i", 0.2956, 0.5413, 0.6155], ["Sr", "2i", 0.3093, 0.0316, 0.1189], ["Te", "2i", 0.0139, 0.7521, 0.2736], ["Te", "2i", 0.0769, 0.8592, 0.7005], ["Te", "2i", 0.4596, 0.196, 0.547], ["Te", "2i", 0.4966, 0.6899, 0.0393], ["O", "2i", 0.0084, 0.9363, 0.8595], ["O", "2i", 0.0261, 0.649, 0.0989], ["O", "2i", 0.0474, 0.605, 0.3857], ["O", "2i", 0.1679, 0.2853, 0.4055], ["O", "2i", 0.1989, 0.7254, 0.7984], ["O", "2i", 0.2976, 0.3592, 0.8088], ["O", "2i", 0.3085, 0.8617, 0.3331], ["O", "2i", 0.3968, 0.3185, 0.1101], ["O", "2i", 0.4296, 0.1014, 0.8945], ["O", "2i", 0.4396, 0.597, 0.3732], ["O", "2i", 0.4795, 0.8091, 0.6243]], "relaxed_in": "r²SCAN", "starting_structure": "a measured one from the Crystallography Open Database"}, "ground_state": {"method": "r²SCAN", "program": "dft", "energy_above_hull_meV_per_atom": 0, "magnetic_order": "none"}, "notes_on_the_results": {"notes": ["It is zero, since the crystal has an inversion centre.", "The remaining notes are on the crystal's structure and ground state.", "The crystal's relaxation began in space group P1 with 36 atoms in the primitive cell, and ended within 0.03 Å of the higher symmetry of space group P-1."]}}